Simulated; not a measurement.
{"formula": "K4CuAgAs2", "space_group": "C2/m", "property": "Bader charges", "method": {"name": "r²SCAN+rVV10, with Bader's analysis of the density", "program": "our DFT code", "known_error": "In our tests on over 100 crystals, our DFT code's and VASP's mean charges of an element differed by 0.01 e in the median, and by about 0.3 e at most, in perchlorates, where our DFT code's match a calculation with all the electrons."}, "notes": ["A Bader charge is not an oxidation state: in a salt it's usually smaller, and in an alloy it also counts how the atoms share the space.", "Our own script averages the atoms' charges, and gives any maximum of the density on a bond between two like atoms of a non-metal or metalloid to those atoms.", "The remaining notes are on the crystal's structure and ground state.", "The gap in r²SCAN+rVV10 is typically 20 to 30% too narrow, by our tests."], "structure": {"cell": {"a": 7.716, "b": 9.914, "c": 5.857, "beta": 92.03}, "sites": [["K", "8j", 0.1427, 0.3296, 0.2505], ["Cu", "2a", 0, 0, 0], ["Ag", "2c", 0, 0, 0.5], ["As", "4i", 0.2505, 0, 0.2337]], "relaxed_in": "r²SCAN+rVV10", "starting_structure": "a calculated one from the Open Quantum Materials Database"}, "values": {"mean_charges_e": {"K": 0.74, "Cu": -0.13, "Ag": -0.28, "As": -1.27}, "mean_basin_volumes_Å3": {"K": 22.6, "Cu": 24.2, "Ag": 30.4, "As": 39.5}}, "ground_state": {"method": "r²SCAN+rVV10", "program": "our DFT code", "energy_above_hull_meV_per_atom": 1, "magnetic_order": "none"}, "run_times": {"this_property": ["Our DFT code, r²SCAN+rVV10 single point with Bader charges (8 atoms, 180 k-points): 42 s on 4 vCPUs (Intel Xeon)."]}}